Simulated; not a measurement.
{"formula": "Cu2ZnGeS4", "space_group": "I-4", "property": "the band gap in the modified Becke–Johnson potential, a semilocal stand-in for a hybrid", "method": {"name": "the mBJ potential, starting from the crystal as relaxed in r²SCAN", "program": "VASP 6.6.1", "run_in": "mBJ", "in_general": "Tran and Blaha's potential (2009) is made for gaps. It is self-consistent on the ground state's structure and magnetic order, without spin–orbit coupling. In our tests against measured gaps, it erred by 0.2 eV without bias for 29 common s–p semiconductors, where r²SCAN was 0.55 too low. mBJ averaged 0.7 too low for wide-gap insulators, 0.4 for empty d shells and 1.3 for copper(I). Open d shells can be far off. VASP gives the potential and its levels, and our own scripts find the band edges.", "caveats": ["The authors of mBJ fitted its two parameters to the measured band gaps of 23 solids, and this crystal may have been among them."]}, "values": {"band_gap_in_mBJ_in_eV": 1.38, "excess_of_the_least_direct_gap_over_the_band_gap_in_mBJ_in_eV": 0}, "structure": {"cell": {"a": 5.308, "c": 10.526}, "sites": [["Cu", "2a", 0, 0, 0], ["Cu", "2c", 0, 0.5, 0.25], ["Zn", "2b", 0, 0, 0.5], ["Ge", "2d", 0, 0.5, 0.75], ["S", "8g", 0.2423, 0.2501, 0.8729]], "relaxed_in": "r²SCAN", "starting_structure": "a calculated one from the Materials Cloud three-dimensional crystals database, as copied in the data set Massive Atomic Diversity"}, "notes_on_the_results": {"notes": ["Band gap in mBJ, by VASP, on the structure that r²SCAN gave: 1.38 eV, direct, at Γ.", "The potential's strength c, which follows from the cell's mean of |∇ρ|/ρ, is 1.27. Becke and Johnson's own potential has c = 1.", "Band gap in r²SCAN itself, by our DFT code in the ground state: 1.02 eV, direct, at Γ."]}, "run_times": {"this_calculation": ["VASP, mBJ ground state and band-edge search (8 atoms, 75 k-points): 91 s on 16 vCPUs (Intel Xeon)."]}}